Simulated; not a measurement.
{"formula": "HfRhZn2", "space_group": "Pmmn", "property": "Bader charges", "method": {"name": "r²SCAN, with Bader's analysis of the density", "program": "our DFT code", "known_error": "In our tests on over 100 crystals, our DFT code's and VASP's mean charges of an element differed by 0.01 e in the median, and by about 0.3 e at most, in perchlorates, where our DFT code's match a calculation with all the electrons."}, "notes": ["A Bader charge is not an oxidation state: in a salt it's usually smaller, and in an alloy it also counts how the atoms share the space.", "Our own script averages the atoms' charges, and gives any maximum of the density on a bond between two like atoms of a non-metal or metalloid to those atoms.", "Electrons between the atoms, as in an electride, count as an atom's unless the density has a maximum there.", "The values leave out spin–orbit coupling."], "values": {"mean_charges_e": {"Hf": 1.62, "Rh": -1.25, "Zn": -0.19}, "mean_basin_volumes_Å3": {"Hf": 13.4, "Rh": 19.7, "Zn": 14.2}}, "structure": {"origin_choice": 2, "cell": {"a": 4.509, "b": 5.666, "c": 4.815}, "sites": [["Hf", "2a", 0.25, 0.25, 0.1293], ["Rh", "2b", 0.25, 0.75, 0.1759], ["Zn", "4e", 0.25, 0.5105, 0.6466]], "relaxed_in": "r²SCAN", "starting_structure": "a calculated one from the Alexandria database"}, "ground_state": {"method": "r²SCAN", "program": "our DFT code", "energy_above_hull_meV_per_atom": 46, "magnetic_order": "none"}, "run_times": {"this_property": ["Our DFT code, r²SCAN single point with Bader charges (8 atoms, 756 k-points): 41 s on 4 vCPUs (AMD EPYC)."]}}